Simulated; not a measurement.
{"formula": "Al2CO", "space_group": "P-4m2", "property": "effective masses", "method": {"name": "r²SCAN without spin–orbit coupling or phonons, as the bare bands' conductivity masses, averaged over each edge's carriers at 300 K", "program": "The DFT code and BoltzTraP2 26.3.1", "known_error": "In our tests against HSE06 with spin–orbit coupling, r²SCAN's mean masses were 8% off for the electrons of 12 semiconductors and 13% off for the holes of nine, which were mostly too light."}, "notes": ["A carrier's mass is the harmonic mean over directions.", "The distance to the next band is the least at one k-point, among the states within 0.1 eV of the edge.", "The remaining notes are on the crystal's structure and ground state.", "The gap in r²SCAN is typically 20 to 30% too narrow, by our tests."], "values": {"electron_mass_mₑ": 0.29, "electron_masses_by_direction_mₑ": {"in the ab plane": 0.51, "along c": 0.16}, "electron_density_of_states_mass_mₑ": 0.34, "effective_density_of_conduction_states_at_300_K_per_cm3": 5e+18, "conduction_bottom_at": "Γ", "distance_to_the_next_conduction_band_eV": 2.64, "hole_mass_mₑ": 0.76, "hole_masses_by_direction_mₑ": {"in the ab plane": 0.52, "along c": 7.2}, "hole_density_of_states_mass_mₑ": 2.4, "effective_density_of_valence_states_at_300_K_per_cm3": 9.1e+19, "valence_top_at": "R", "distance_to_the_next_valence_band_eV": 1.14}, "structure": {"cell": {"a": 3.274, "c": 4.141}, "sites": [["Al", "2g", 0, 0.5, 0.2393], ["C", "1a", 0, 0, 0], ["O", "1c", 0.5, 0.5, 0.5]], "relaxed_in": "r²SCAN", "starting_structure": "a calculated one from the Open Quantum Materials Database"}, "ground_state": {"method": "r²SCAN", "program": "dft", "energy_above_hull_meV_per_atom": 100, "magnetic_order": "none"}, "notes_on_the_results": {"notes": ["The remaining notes are on the crystal's structure and ground state.", "Another structure of this formula, one from the Materials Project in space group Pna2_1, lies 19 meV per atom below the crystal."]}, "run_times": {"this_property": ["r²SCAN single point with band energies, 5 runs (4 atoms, 192 k-points): from 6 s (bands at 120 k-points) to 9 s (bands at 320 k-points) on 4 vCPUs (AMD EPYC), summing to 35 s.", "BoltzTraP2, band interpolation and Boltzmann transport (4 atoms, 3 bands, 614 irreducible k-points): 14 s on 4 vCPUs (AMD EPYC).", "Together these used 3.3 vCPU-minutes."]}}